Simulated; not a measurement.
{"formula": "BiTh2N2", "space_group": "I4/mmm", "property": "barrier to an atom's migration", "of": {"atom": "N", "mechanism": "vacancy", "path": "the easiest"}, "method": {"name": "r²SCAN in a supercell, on paths from nudged elastic bands in the learned potential PET-MAD", "program": "The DFT code, with UPET 0.3.1 and ASE 3.30 for the paths", "known_error": ""}, "notes": ["The barrier is the least energy, above the lowest form of one isolated vacancy, at which the hops that were found join into an endless path. The energy to make the vacancy, its binding to other defects, and zero-point motion are left out.", "The supercell has 45 atoms and repeats every 11.2 Å, with the crystal's lattice held. The vacancy is neutral, since the crystal is a metal.", "The potential's own figures come from structures that the learned potential PET-MAD relaxed and DFT didn't. The potential was trained on r²SCAN.", "The search follows a limited number of forms and hops, and can miss a lower path.", "Fixed settings of the search for hops, unless a run says otherwise: BFGS relaxes the defect's forms to 0.015 eV/Å or for 150 steps, whichever comes first. Each hop is first relaxed halfway along, in up to 5 of the roomiest ways past the atoms in between. Only hops that may bear on a barrier, and a few more, get a band, by one of those ways. Another way gets one only if its middle lies below that band's top, so a lower way can be missed. A band starts with 5 to 9 images between its ends, and has springs of 1 eV/Å² and the improved tangent. FIRE moves it to 0.3 eV/Å or for 25 steps, and then, with its top image climbing and looser limits for the others, to 0.04 eV/Å or for 80 steps. A band that passes a resting place is split there. A top image that hasn't settled is then moved on its own, by BFGS. A hop is given up if its ends relax to other places, if over 0.12 eV/Å is left on its top image, or if an atom jumps over 2.2 Å between images. In a larger cell BFGS relaxes each form and saddle to 0.01 eV/Å or for 110 steps, with a saddle kept from moving along its unstable mode, or along its band if none is found. It counts as lost there if its fastest atom's distance to one of its 4 nearest neighbours changes by over 0.3 Å. Any band still running 120 minutes into the search is stopped, and so is any relaxation at 180 minutes.", "Fixed settings of the denser bands in PET-MAD: up to 12 hops that still have no saddle, and may decide the easiest path or the barrier that was asked for, get such bands from two starts, and keep the lower. Those have 7 to 35 images between their ends, whatever number the run has set, and springs of 5 eV/Å². FIRE moves them whole for up to 250 steps, and only then do their top images climb, by BFGS. They are given up 220 minutes into the search, and in this potential the search's other two limits on time are 180 minutes longer than usual.", "Fixed settings of DFT's correction of a hop: it takes up to 10 quasi-Newton steps, which start from the potential's force constants and move no atom over 0.2 Å. They end once the next is predicted to change the energy by under 0.02 eV, or 0.06 after the last that is allowed, and that change is added. A saddle whose first forces reach 0.15 eV/Å (rms) is also tested by a step off it, if any step is left.", "The values leave out spin–orbit coupling."], "caution": "Some of these results are doubtful; see the notes after them.", "structure": {"cell": {"a": 4.071, "c": 14.131}, "sites": [["Bi", "2a", 0, 0, 0], ["Th", "4e", 0, 0, 0.3313], ["N", "4d", 0, 0.5, 0.25]], "relaxed_in": "r²SCAN", "starting_structure": "a measured one from the Crystallography Open Database"}, "values": {"barrier_eV": 1.2, "path_crosses_the_crystal": "in the ab plane", "hops_calculated_in_DFT": [{"between": "two N sites", "length_Å": 2.88, "direction": "along ⟨110⟩", "saddle_above_the_lowest_form_eV": 1.2}], "neighbours_of_the_moving_atom": {"at_the_limiting_saddle": "2 Th at 2.16 Å and 4 N at 3.18 Å", "nearest_other_atom_there": "Th at 3.50 Å", "nearest_Th_there_had_they_not_moved": "1.84 Å", "nearest_Th_when_it_is_on_its_lattice_site": "4 at 2.34 Å"}, "by_the_learned_potential_alone": {"barrier_without_size_correction_eV": 1.06, "energies_along_the_limiting_hop_without_size_correction_eV": [0.0, 0.29, 0.81, 1.06, 0.81, 0.28, 0.0], "limiting_hop_bows_by_Å": 0.0}}, "ground_state": {"method": "r²SCAN", "program": "dft", "energy_above_hull_meV_per_atom": 0, "magnetic_order": "none"}, "notes_on_the_results": {"notes": ["The barrier isn't corrected for the strain between the defect and its periodic copies, which is often worth 0.1 eV. The potential's correction, from a cell of 270 atoms (18.7 Å), wasn't applied, since not every form and saddle could be followed into that cell.", "On the potential's vacancy and saddle, r²SCAN found forces of 0.30 eV/Å (rms). Relaxing them in r²SCAN moved atoms by up to 0.06 Å. That took 1 step for the vacancy and 1 step for the saddle.", "Of 2 candidate hops, the potential has a finished band for 1. Those with no finished band include one of 4.07 Å along a, whose roughly relaxed middle lies at 3.96 eV.", "No barrier is given for all three directions, since N's sites don't join up in all three directions by hops of up to 6.3 Å, the longest that the search follows.", "To the potential this lattice is stretched, with a mean tension of 2.7 GPa, which can shift its own values.", "In the supercell the potential has 1.06 eV for the saddle that limits its own easiest path, and on the same structures, with no atom moved, a second potential, PET-OMat, has 1.22 eV."]}, "run_times": {"this_property": ["The learned potential PET-MAD, relaxations and nudged elastic bands for a vacancy's hops, then single points of the smaller cell in PET-OMat (44 atoms, at least 1 path, minima and saddles relaxed again with 269 atoms): 6.1 min on 16 vCPUs (AMD EPYC).", "The learned potential PET-MAD, finite-difference Hessian to precondition DFT's steps, 2 runs (44 atoms): 36 s each on 4 vCPUs (AMD EPYC).", "r²SCAN single point, 5 runs (44 atoms, 75 k-points): 40 s to 1.9 min each on 16 vCPUs (AMD EPYC), summing to 5.8 min.", "Together these used 3.3 vCPU-hours."]}}